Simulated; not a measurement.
{"material": "amorphous Si₉₁O₉ at 2.122 g/cm³", "nominal_atomic_percent": {"O": 9.0, "Si": 91.0}, "how_its_cells_were_made": "Learned potentials (NEPs) cooled 6 melts of about 100 atoms (starting temperature 2300 to 2700 K) at 4.1 to 19 K/ps, at the stated density. Of several coolings of each, the amorphous one of lowest energy was annealed by the learned potential PET-MAD. The amorphous ones were 4 from NEP89 and 2 from the NEP fitted to PBEsol. VASP, in r²SCAN+rVV10 without spin, then relaxed each glass's atoms at 0 K. Springs hindered gas molecules from forming while it was hot. The density is an input. So fast a quench leaves far more dangling bonds than a real film has, and the composition may really crystallise or unmix.", "cell": "Number 1 of 6. One cell's values scatter about the glass's.", "atoms_in_the_cell": {"O": 9, "Si": 91}, "structure": {"method": "A learned potential's quench, last relaxed in r²SCAN+rVV10 by our DFT code.", "cubic_cell_side_angstrom": 12.831, "positions_angstrom": {"O": [[0.3, 11.58, 8.83], [12.34, 9.41, 10.08], [1.72, 0.97, 9.14], [2.02, 5.56, 6.76], [11.44, 11.8, 10.8], [1.03, 12.81, 6.68], [12.09, 1.14, 8.34], [1.17, 11.06, 11.25], [8.02, 5.36, 8.5]], "Si": [[7.86, 2.25, 2.9], [12.54, 4.44, 8.94], [10.02, 2.09, 10.92], [1.54, 3.78, 1.38], [6.31, 0.93, 9.25], [11.22, 6.48, 9.02], [8.79, 6.91, 5.64], [6.23, 0.54, 2.0], [12.58, 10.52, 4.3], [0.56, 3.15, 5.12], [9.97, 8.11, 12.17], [9.71, 2.82, 7.04], [11.23, 2.46, 8.8], [4.23, 10.07, 2.82], [8.21, 11.56, 12.0], [7.57, 5.7, 0.85], [0.55, 6.99, 12.2], [1.82, 1.45, 1.6], [6.64, 3.81, 4.29], [8.85, 10.78, 6.09], [4.3, 4.12, 4.03], [6.26, 9.43, 1.74], [11.92, 1.32, 4.35], [0.59, 0.23, 8.22], [3.52, 7.55, 8.49], [10.2, 10.29, 4.25], [1.43, 4.23, 10.52], [9.48, 0.92, 4.09], [6.89, 6.21, 4.45], [8.91, 0.49, 6.33], [6.68, 0.82, 6.9], [2.55, 6.5, 10.52], [10.4, 12.6, 11.81], [2.6, 0.72, 3.8], [2.89, 2.62, 5.22], [2.65, 11.26, 11.97], [11.78, 8.0, 10.69], [11.33, 12.29, 1.2], [4.89, 10.09, 6.78], [9.56, 11.86, 2.68], [0.69, 12.62, 5.05], [5.3, 5.07, 0.26], [0.14, 4.62, 12.47], [6.74, 10.16, 5.15], [2.42, 1.94, 10.3], [11.88, 6.08, 5.81], [0.38, 7.04, 4.14], [4.59, 12.34, 3.57], [0.52, 8.83, 5.78], [7.79, 8.51, 9.18], [2.36, 10.12, 1.2], [9.15, 5.89, 11.86], [12.73, 10.97, 10.27], [9.2, 8.74, 7.23], [4.16, 3.34, 7.29], [3.58, 8.21, 4.27], [6.16, 12.34, 11.1], [10.55, 4.76, 3.13], [12.62, 3.65, 2.96], [4.53, 2.48, 9.52], [7.89, 3.74, 8.22], [4.27, 7.02, 12.19], [3.54, 4.87, 1.97], [5.71, 3.2, 11.53], [2.89, 0.75, 12.41], [11.33, 6.99, 2.76], [0.57, 4.76, 6.81], [12.83, 10.39, 1.83], [9.5, 8.1, 3.69], [5.45, 12.08, 5.71], [9.99, 4.78, 5.49], [8.81, 6.38, 9.53], [11.49, 7.96, 7.16], [10.52, 3.94, 12.42], [4.66, 6.26, 5.08], [4.75, 10.44, 10.92], [3.64, 5.63, 7.11], [7.48, 7.49, 2.5], [7.71, 2.58, 10.26], [2.38, 6.82, 2.79], [2.83, 8.85, 6.45], [12.35, 1.41, 1.99], [5.24, 1.1, 12.65], [2.38, 7.83, 0.67], [7.57, 11.46, 1.47], [5.33, 9.15, 8.91], [9.02, 3.9, 1.55], [5.84, 8.87, 12.29], [11.73, 8.35, 0.91], [6.34, 3.13, 6.55], [8.08, 9.29, 11.4]]}}, "density": {"method": "It's an input.", "g_per_cm3": 2.12}, "pressure": {"method": "The static pressure at that density, in r²SCAN+rVV10 by our DFT code.", "known_error": "It was within 1.5 GPa of VASP's in 19 films. It depends on the quench, and isn't a prediction of a deposited film's stress.", "gpa": -3.6}, "thermal_conductivity": {"method": "Calculated by the harmonic theory of Allen and Feldman, in r²SCAN+rVV10 without spin, by our plane-wave PAW DFT code. That relaxed the cell's atoms again at its volume, to 0.003 eV/Å, and found its force constants by perturbation theory, at 500 eV and the k-point (¼, ¼, ¼). They were interpolated to 4×4×4 wavevectors. The long-ranged forces of the Born charges are left out in this cell, where the filled and empty levels at that k-point, which may be a defect's, lie within 0.5 eV, and the levels there are smeared by 0.05 eV. A mode's diffusivity sums its couplings to the others by the heat flux, and we gave that sum's delta function a Gaussian's standard deviation of 1.1 meV, which is four spacings of the lower half of the modes. The modes have Bose–Einstein statistics, and the structure is frozen at every temperature. Anharmonicity, the long free paths of sound waves, any electrons' heat and a film's interfaces are left out.", "known_error": "It failed its check, and can read far too low. For 17 films of silicon nitride, silicon and carbon at room temperature, it gave a median 0.7 of the measured value, and 0.4 to 1.0 for eight in ten. It told them apart no better than one constant does. Hydrogenated silicon came out at a third of the measured value, and a bulk diamond-like carbon at under a tenth. Three carbon films read 0.8 to 1.5 at room temperature, and 0.4 to 0.9 at 100 K.", "cautions": ["Some of these results are doubtful; see the notes after them."], "at_300_k_w_per_m_k": 0.722, "along_x_y_and_z_at_300_k_w_per_m_k": [0.756, 0.704, 0.707], "by_temperature_w_per_m_k": {"100 K": 0.445, "150 K": 0.58, "200 K": 0.654, "250 K": 0.696, "300 K": 0.722, "400 K": 0.751, "500 K": 0.765, "600 K": 0.773}, "notes_on_the_results": {"cautions": ["In this cell, halving or doubling the Gaussian changes the value at 300 K by 10%.", "In this cell, halving or doubling the Gaussian changes the value at 100 K by 16%."]}}, "run_times": ["r²SCAN+rVV10 relaxation, perturbation theory and Allen–Feldman sums in our DFT code (100 atoms): 1,737 s on 16 vCPUs (AMD EPYC)."]}